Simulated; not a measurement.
{"formula": "Sr2Au3InGe4", "space_group": "P-4m2", "property": "orbital make-up of the electronic states", "method": {"name": "r²SCAN, with Löwdin's projections of the states", "program": "our DFT code", "known_error": "In our tests on 61 crystals, our DFT code and VASP agreed within 0.05 eV on a centre and 1 point on a share nine times in ten, but another choice of orbitals often changes a share by 10 to 60% of itself, and typically moves a centre by 0.1 eV, or by 0.3 for an early metal's d and 0.7 for a metal's p."}, "notes": ["Our DFT code projects the states on free atoms' orbitals, made orthogonal by Löwdin's method, and our own script averages over energy, so counts and shares are approximate.", "A shell's centre is the mean energy of the middle 80% of its filled states, over all its element's atoms, and its marks are the means around their 10% and 90% points. Its count includes its share of the bonds, so a formally empty shell has one too.", "Energies are from the Fermi level, and states are counted down to −12 eV, or −17 for In 5s, In 5p, Ge 4s and Ge 4p. A shell may have gaps between its marks, so its centre is a mean and needn't be a level. Weight in a distant band can pull a mark far out, and the centre too.", "Densities of states are of both spins, and are converged to about 5%, except beside narrow peaks and in dips. Those at the Fermi level are averaged over about 0.1 eV, so beside a steep edge they take in its tail.", "The rest of the states lies in shells that aren't named, such as most elements' outer s, or in no orbital, as between the atoms. Most metals' empty p shells aren't projected on, so their neighbours' counts and shares take in part of that weight.", "The empty d shell of Sr is projected on for the shares, and not for the counts.", "The d shell of Sr is wide enough to take in part of the neighbours' states, so its weight at the Fermi level can be too high.", "These states are calculated without spin–orbit coupling, which would split Au 5d and In 5p."], "structure": {"cell": {"a": 4.461, "c": 11.123}, "sites": [["Sr", "2g", 0, 0.5, 0.2604], ["Au", "1a", 0, 0, 0], ["Au", "2g", 0, 0.5, 0.6274], ["In", "1b", 0.5, 0.5, 0], ["Ge", "1c", 0.5, 0.5, 0.5], ["Ge", "1d", 0, 0, 0.5], ["Ge", "2g", 0, 0.5, 0.8547]], "relaxed_in": "r²SCAN", "starting_structure": "a calculated one from the Alexandria database"}, "values": {"filled_shells": {"Au 5d": {"electrons_per_atom": 9.6, "centre_eV": -5.24, "lower_mark_eV": -6.4, "upper_mark_eV": -3.5}, "In 5s": {"electrons_per_atom": 1.1, "centre_eV": -6.38, "lower_mark_eV": -10.5, "upper_mark_eV": -2.1}, "In 5p": {"electrons_per_atom": 2.1, "centre_eV": -4.48, "lower_mark_eV": -9.7, "upper_mark_eV": -1.2}, "Ge 4s": {"electrons_per_atom": 1.6, "centre_eV": -8.55, "lower_mark_eV": -10.9, "upper_mark_eV": -2.6}, "Ge 4p": {"electrons_per_atom": 3.2, "centre_eV": -3.27, "lower_mark_eV": -6.8, "upper_mark_eV": -0.7}}, "states_at_the_fermi_level_per_eV_per_atom": 0.26, "mean_states_per_eV_per_atom_in_ranges_from_the_fermi_level": {"−1.5 to 0 eV": 0.38, "−0.3 to 0 eV": 0.26, "0 to 0.3 eV": 0.31, "0 to 1.5 eV": 0.25}, "shares_at_the_fermi_level_percent": {"Ge 4p": 50, "Sr 4d": 16, "Au 5d": 11, "Ge 4s": 6, "In 5p": 4, "In 5s": 3, "the rest": 10}, "states_at_the_fermi_level_per_eV_per_atom_of_its_element": {"Sr 4d": 0.2, "Au 5d": 0.099, "In 5s": 0.08, "In 5p": 0.1, "Ge 4s": 0.038, "Ge 4p": 0.33}}, "ground_state": {"method": "r²SCAN", "program": "our DFT code", "energy_above_hull_meV_per_atom": 29, "magnetic_order": "none"}, "notes_on_the_results": {"notes": ["Within 1.5 eV of the Fermi level the density of states, per eV and atom and averaged over about 0.1 eV, is highest (0.55) at the lower end of that range. Within 1.5 eV of the Fermi level it is lowest (0.15) at +1.20 eV."]}, "run_times": {"this_property": ["Our DFT code, r²SCAN single point with density of states, 2 runs (10 atoms, 256 k-points, 1,350-point k-mesh for the density of states): 37 to 40 s each on 16 vCPUs (AMD EPYC).", "Of these, the runs added for the analysis of the shells (methods run: r²SCAN) used 11 vCPU-minutes.", "Of these, the runs added for the analysis of the Fermi level (methods run: r²SCAN) used 9.9 vCPU-minutes.", "A calculation may also rest on runs that weren't added for it."]}}